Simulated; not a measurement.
{"formula": "Sr4Ta2O9", "space_group": "P6_3/m", "property": "phonon spectrum", "method": {"name": "harmonic phonons by finite displacements in r²SCAN", "program": "Our DFT code for the forces and phonopy 4.13 for the interpolation, with our own scripts for the force constants and sums", "known_error": "In our tests of r²SCAN, 11 of 136 crystals with a measured structure had an imaginary mode, and in 7 crystals whose lowest mode was at 20i to 73i cm⁻¹, VASP's lay within 9 cm⁻¹ of it."}, "notes": ["The LO–TO splitting is from Born charges and ε∞ found by perturbation theory in our DFT code with r²SCAN.", "The zone's boundary is listed only where a wave doubles the cell.", "A negative frequency is an imaginary one.", "The values leave out spin–orbit coupling.", "The remaining notes are on the crystal's structure and ground state.", "In a wide-gap oxide of Ti, V, Nb, Ta, Mo or W, the gap in r²SCAN is typically 0 to 15% below the measured edge of absorption, by our tests."], "caution": "Some of these results are doubtful; see the notes after them.", "values": {"has_imaginary_modes": true, "most_imaginary_frequency_cm-1": -33, "most_imaginary_at": "K", "highest_frequency_cm-1": 815, "optical_frequencies_at_gamma_cm-1": [41, 46, 46, 46, 46, 53, 53, 59, 68, 93, 101, 105, 105, 110, 110, 120, 120, 126, 133, 139, 139, 154, 156, 156, 171, 171, 173, 173, 176, 176, 179, 179, 181, 181, 186, 194, 199, 199, 201, 201, 209, 239, 243, 245, 275, 315, 316, 316, 316, 316, 321, 333, 342, 342, 352, 352, 362, 362, 368, 368, 373, 378, 383, 454, 454, 455, 455, 464, 464, 465, 465, 520, 543, 543, 603, 650, 650, 651, 651, 658, 658, 658, 658, 774, 807, 811, 815], "frequencies_at_zone_boundary_cm-1": {"M": [8, 17, 23, 39, 56, 61, 68, 75, 77, 80, 84, 92, 93, 93, 102, 105, 110, 110, 112, 114, 118, 126, 137, 143, 145, 149, 150, 151, 157, 159, 159, 160, 165, 177, 178, 184, 189, 190, 193, 199, 204, 214, 222, 225, 235, 251, 252, 253, 278, 283, 334, 335, 339, 340, 343, 346, 358, 359, 362, 363, 365, 367, 371, 373, 436, 436, 452, 452, 458, 458, 463, 464, 488, 494, 500, 500, 513, 515, 660, 662, 662, 665, 680, 691, 744, 762, 772, 781, 800, 804], "L": [15, 15, 33, 33, 62, 62, 66, 66, 79, 79, 86, 86, 93, 93, 103, 103, 110, 110, 117, 117, 123, 123, 140, 140, 145, 145, 151, 151, 157, 157, 159, 159, 168, 168, 187, 187, 189, 189, 194, 194, 208, 208, 223, 223, 245, 245, 252, 252, 280, 280, 334, 334, 341, 341, 349, 349, 352, 352, 364, 364, 367, 367, 372, 372, 436, 436, 452, 452, 458, 458, 464, 464, 491, 491, 500, 500, 514, 514, 661, 661, 664, 664, 685, 685, 753, 753, 777, 777, 802, 802], "A": [27, 27, 27, 27, 43, 43, 53, 53, 53, 53, 67, 67, 97, 97, 107, 107, 107, 107, 128, 128, 128, 128, 130, 130, 166, 166, 166, 166, 172, 172, 173, 173, 173, 173, 181, 181, 181, 181, 200, 200, 200, 200, 209, 209, 240, 240, 268, 268, 316, 316, 316, 316, 319, 319, 346, 346, 346, 346, 366, 366, 366, 366, 374, 374, 388, 388, 454, 454, 454, 454, 465, 465, 465, 465, 543, 543, 603, 603, 651, 651, 651, 651, 658, 658, 658, 658, 804, 804, 813, 813]}, "dispersion_cm-1": {"(ζ, 0, 0)": {"ζ = 0": [0, 0, 0, 41, 46, 46, 46, 46, 53, 53, 59, 68, 93, 101, 105, 110, 110, 120, 120, 120, 126, 133, 139, 147, 154, 156, 156, 171, 171, 173, 173, 176, 179, 179, 179, 181, 181, 186, 194, 199, 201, 201, 209, 220, 239, 243, 245, 275, 315, 316, 316, 316, 321, 333, 342, 342, 349, 352, 352, 362, 368, 368, 373, 378, 383, 425, 454, 455, 455, 462, 464, 464, 465, 465, 520, 543, 543, 603, 650, 650, 651, 658, 658, 658, 658, 760, 774, 807, 811, 815], "ζ = 1/4*": [26, 37, 39, 43, 44, 54, 56, 59, 71, 79, 83, 83, 90, 90, 100, 104, 106, 110, 119, 126, 128, 136, 136, 140, 142, 151, 152, 157, 160, 162, 163, 165, 169, 171, 176, 184, 186, 193, 193, 201, 206, 208, 213, 226, 239, 247, 249, 264, 292, 303, 324, 326, 334, 341, 344, 344, 350, 355, 357, 363, 364, 366, 369, 372, 428, 436, 448, 449, 461, 463, 464, 469, 470, 478, 505, 522, 531, 531, 655, 657, 659, 660, 671, 678, 721, 761, 773, 794, 804, 810], "ζ = 1/2": [8, 17, 23, 39, 56, 61, 68, 75, 77, 80, 84, 92, 93, 93, 102, 105, 110, 110, 112, 114, 118, 126, 137, 143, 145, 149, 150, 151, 157, 159, 159, 160, 165, 177, 178, 184, 189, 190, 193, 199, 204, 214, 222, 225, 235, 251, 252, 253, 278, 283, 334, 335, 339, 340, 343, 346, 358, 359, 362, 363, 365, 367, 371, 373, 436, 436, 452, 452, 458, 458, 463, 464, 488, 494, 500, 500, 513, 515, 660, 662, 662, 665, 680, 691, 744, 762, 772, 781, 800, 804]}, "(ζ, ζ, 0)": {"ζ = 0": [0, 0, 0, 41, 46, 46, 46, 46, 53, 53, 59, 68, 93, 101, 105, 110, 110, 120, 120, 120, 126, 133, 139, 147, 154, 156, 156, 171, 171, 173, 173, 176, 179, 179, 179, 181, 181, 186, 194, 199, 201, 201, 209, 220, 239, 243, 245, 275, 315, 316, 316, 316, 321, 333, 342, 342, 349, 352, 352, 362, 368, 368, 373, 378, 383, 425, 454, 455, 455, 462, 464, 464, 465, 465, 520, 543, 543, 603, 650, 650, 651, 658, 658, 658, 658, 760, 774, 807, 811, 815], "ζ = 1/3": [-33, -23, 40, 40, 69, 69, 71, 74, 79, 80, 81, 81, 92, 92, 100, 100, 111, 111, 120, 120, 122, 122, 123, 134, 134, 134, 153, 153, 167, 168, 168, 169, 174, 177, 177, 182, 192, 192, 197, 197, 200, 201, 218, 231, 240, 240, 257, 257, 281, 281, 342, 342, 343, 351, 351, 352, 355, 355, 358, 358, 366, 366, 381, 385, 404, 404, 458, 458, 464, 464, 464, 466, 491, 491, 498, 498, 508, 508, 670, 670, 674, 676, 676, 681, 749, 759, 774, 774, 800, 800], "ζ = 1/2": [8, 17, 23, 39, 56, 61, 68, 75, 77, 80, 84, 92, 93, 93, 102, 105, 110, 110, 112, 114, 118, 126, 137, 143, 145, 149, 150, 151, 157, 159, 159, 160, 165, 177, 178, 184, 189, 190, 193, 199, 204, 214, 222, 225, 235, 251, 252, 253, 278, 283, 334, 335, 339, 340, 343, 346, 358, 359, 362, 363, 365, 367, 371, 373, 436, 436, 452, 452, 458, 458, 463, 464, 488, 494, 500, 500, 513, 515, 660, 662, 662, 665, 680, 691, 744, 762, 772, 781, 800, 804]}, "(0, 0, ζ)": {"ζ = 0": [0, 0, 0, 46, 46, 46, 46, 53, 53, 59, 67, 68, 99, 101, 105, 105, 110, 110, 120, 120, 126, 133, 139, 139, 154, 156, 156, 171, 171, 173, 173, 176, 176, 179, 179, 181, 181, 194, 199, 199, 201, 201, 201, 209, 239, 243, 259, 275, 315, 316, 316, 316, 316, 321, 342, 342, 352, 352, 362, 362, 368, 368, 373, 378, 383, 391, 454, 454, 455, 455, 464, 464, 465, 465, 543, 543, 603, 603, 650, 650, 651, 651, 658, 658, 658, 658, 802, 807, 811, 815], "ζ = 1/4*": [14, 14, 23, 38, 38, 51, 51, 53, 53, 55, 67, 68, 98, 98, 105, 105, 109, 109, 123, 123, 128, 132, 135, 135, 160, 160, 160, 170, 170, 172, 172, 175, 175, 180, 180, 181, 181, 185, 200, 200, 200, 200, 206, 209, 239, 242, 262, 273, 316, 316, 316, 316, 316, 321, 343, 343, 350, 350, 363, 363, 367, 367, 373, 376, 385, 390, 454, 454, 454, 454, 465, 465, 465, 465, 543, 543, 603, 603, 651, 651, 651, 651, 658, 658, 658, 658, 803, 806, 812, 814], "ζ = 1/2": [27, 27, 27, 27, 43, 43, 53, 53, 53, 53, 67, 67, 97, 97, 107, 107, 107, 107, 128, 128, 128, 128, 130, 130, 166, 166, 166, 166, 172, 172, 173, 173, 173, 173, 181, 181, 181, 181, 200, 200, 200, 200, 209, 209, 240, 240, 268, 268, 316, 316, 316, 316, 319, 319, 346, 346, 346, 346, 366, 366, 366, 366, 374, 374, 388, 388, 454, 454, 454, 454, 465, 465, 465, 465, 543, 543, 603, 603, 651, 651, 651, 651, 658, 658, 658, 658, 804, 804, 813, 813]}}, "density_of_states": {"bin_width_cm-1": 50, "percent_of_modes": [4, 11, 13, 16, 7, 4, 7, 9, 3, 9, 3, 0, 0, 7, 1, 3, 2], "percent_imaginary": 0.8}, "mean_frequency_cm-1": null, "zero_point_energy_meV_per_atom": null, "vibrational_entropy_J_per_K_mol_atoms": null, "isochoric_heat_capacity_J_per_K_mol_atoms": null}, "structure": {"cell": {"a": 5.885, "c": 15.69}, "sites": [["Sr", "2a", 0, 0, 0.25], ["Sr", "2b", 0, 0, 0], ["Sr", "4f", "1/3", "2/3", 0.1375], ["Ta", "4f", "1/3", "2/3", 0.6548], ["O", "6h", 0.4495, 0.04, 0.25], ["O", "12i", 0.0823, 0.3506, 0.6029]], "relaxed_in": "r²SCAN", "starting_structure": "a calculated one from the Alexandria database"}, "ground_state": {"method": "r²SCAN", "program": "our DFT code", "energy_above_hull_meV_per_atom": 7, "magnetic_order": "none"}, "notes_on_the_results": {"notes": ["The force constants are from frozen waves at 4 distinct wavevectors, on a superlattice that is at least 11 Å across. One more wave was calculated, where the interpolation was imaginary.", "There are imaginary modes at 1 of the 5 wavevectors that were calculated. The lowest calculated mode is 33i cm⁻¹ at K. It has 73% of its kinetic energy on Sr and 18% on O. Sr moves furthest. So the crystal would distort at 0 K, unless zero-point motion prevents it. Heat can make such a structure stable, which harmonic phonons can't show.", "The optical frequencies at Γ are without the shift of the longitudinal modes, which takes none above the highest.", "The sums over the modes don't count as values, since they need every mode to be real. With every imaginary mode, which is 0.8% of all, taken as a real one of the same size, the sums over the zone give a mean frequency of 305 cm⁻¹, a zero-point energy of 56.7 meV per atom, and at 298 K an entropy of 25.5 and a heat capacity of 20.2 J/(K·mol of atoms). The lowest gap in the spectrum runs from 603 to 650 cm⁻¹.", "The dispersion's lines are in the reciprocal axes of the conventional cell, and run from Γ up to the wave that doubles the primitive cell. A point with * is interpolated, which is least sure for the lowest branches, and can make a real mode imaginary. At ζ = 0 the longitudinal modes have their shift for that direction. A mode with * that lies below the lowest calculated one may be the interpolation's own error. Here the interpolation may well make the lowest modes too soft.", "The remaining notes are on the crystal's structure and ground state.", "The crystal lies 7 meV per atom above another structure of this formula, one from Alexandria in space group P2_1/c."]}, "run_times": {"this_property": ["Our DFT code, r²SCAN single point, 2 runs (30 atoms): 17 s (32 k-points) and 26 s (54 k-points) on 4 vCPUs (AMD EPYC).", "Our DFT code, r²SCAN single point, 93 runs: from 12 s (30 atoms, 32 k-points) to 85 s (90 atoms, 18 k-points) on 16 vCPUs, summing to 57 min.", "Our DFT code, r²SCAN DFPT permittivity and Born charges with their ground state (30 atoms, 32 k-points, further k-points of its own for the field's response): 27 s on 16 vCPUs (AMD EPYC).", "phonopy, phonon spectrum and thermal properties from given force constants (30 atoms): 15 s on 4 vCPUs (Intel Xeon).", "phonopy, phonon density of states from given force constants (30 atoms): 3 s on 4 vCPUs (Intel Xeon).", "phonopy, phonon dispersion from given force constants (30 atoms): 3 s on 4 vCPUs (Intel Xeon).", "Together these used 16 vCPU-hours."]}}